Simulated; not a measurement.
{"material": "amorphous Si₀.₆Ge₀.₄O₂ on monolayer MoSe₂", "family": "amorphous insulators on monolayer channels", "design": {"channel": "MoSe2", "host": "Si", "guest": "Ge", "share": 0.4, "nitrogen": 0}, "what": "one cell of amorphous Si₀.₆Ge₀.₄O₂", "formula": "Ge15O76Si23", "method": "Quenched from the melt with the learned potential PET-MAD, which also gave the vibrations, and relaxed with its cell in r²SCAN (our DFT code). The gap with vibrations is from one snapshot, so its difference from the gap at rest is noisy. A gap is at Γ. It passes over one filled level for every 20 anions, and up to as many empty ones that are spread over fewer than ten atoms. The optical permittivity is from r²SCAN in VASP.", "check_against_measurements": {"summary": "This method failed its check, against 20 barriers for holes by photoemission on MoS₂ and WS₂ of one or more layers. A change of insulator was 1.31 eV off (root mean square), where 0.5 was allowed and predicting no change gives 1.28. The values were 1.0 eV off, and the worst, one each of TiO₂ and ZnO, 2.5 eV. Three changes of channel on silica were 0.95 eV off, against 0.57. Six conduction edges by internal photoemission were from 0.4 eV too low to 1.4 eV too high. These figures are from before hydrogen was tethered to the anions in the melt. The channel's gap, which the barrier for electrons subtracts, is unchecked, as are the density, the permittivity and the bonds.", "properties": {}}, "caveats": ["By our own rule, a cell is partly crystallised if its cations' strongest Bragg peak is over half a perfect crystal's. Glassy ones have 0.15 to 0.4 of it, and some lie between.", "The hybrid's gaps of these glasses can miss those of real films by about 2 eV either way. Silica's is 9.9 eV against a measured 8.9 (Afanas'ev and Stesmans, 2000)."], "quench_ps": 13.8, "partly_crystallised": false, "density_g_cm3": 2.888, "optical_permittivity_zz": 2.332, "gap_ev": {"r2scan": 4.96, "hse06": 6.19, "dielectric_dependent_pbe0": 8.912, "dielectric_dependent_pbe0_with_vibrations": 8.595}, "cations": {"Ge": {"anions_around": 4.0, "median_bond_angstrom": 1.746}, "Si": {"anions_around": 4.0, "median_bond_angstrom": 1.621}}, "largest_force_left_ev_angstrom": 0.034, "structure_from_learned_potential": {"lattice_angstrom": [[11.92, 0.0, 0.0], [0.0, 11.92, 0.0], [0.0, 0.0, 11.92]], "sites_fractional": [["O", 0.3342, 0.743, 0.5929], ["O", 0.5281, 0.2956, 0.4053], ["O", 0.3195, 0.4166, 0.3756], ["O", 0.5602, 0.947, 0.2229], ["Si", 0.7919, 0.1742, 0.4732], ["Si", 0.9618, 0.9924, 0.5752], ["Ge", 0.9252, 0.3681, 0.8142], ["Si", 0.8285, 0.4178, 0.5689], ["O", 0.25, 0.1659, 0.4739], ["O", 0.2574, 0.6165, 0.4323], ["O", 0.9692, 0.6812, 0.4521], ["Si", 0.5288, 0.9455, 0.8514], ["O", 0.4768, 0.8585, 0.4245], ["O", 0.8823, 0.4396, 0.6933], ["O", 0.2293, 0.0813, 0.9301], ["Si", 0.9807, 0.5549, 0.4028], ["Ge", 0.6654, 0.6058, 0.6136], ["O", 0.9722, 0.5712, 0.2662], ["O", 0.5293, 0.7524, 0.1002], ["Ge", 0.2169, 0.0613, 0.571], ["O", 0.1682, 0.0351, 0.2882], ["Ge", 0.0297, 0.8701, 0.0545], ["O", 0.5579, 0.9637, 0.9842], ["Si", 0.6773, 0.1457, 0.8191], ["O", 0.2179, 0.8178, 0.2028], ["O", 0.3592, 0.2098, 0.2644], ["Si", 0.2388, 0.9175, 0.2924], ["O", 0.8114, 0.0003, 0.1976], ["O", 0.6671, 0.1808, 0.949], ["O", 0.8772, 0.0754, 0.5095], ["O", 0.9257, 0.8522, 0.9537], ["O", 0.0372, 0.4345, 0.8779], ["O", 0.5693, 0.82, 0.8159], ["Ge", 0.0543, 0.2576, 0.1806], ["O", 0.4077, 0.6012, 0.8192], ["O", 0.1451, 0.6252, 0.8436], ["O", 0.4692, 0.409, 0.7257], ["O", 0.9715, 0.0243, 0.7064], ["O", 0.0818, 0.004, 0.0775], ["Si", 0.2641, 0.7942, 0.0745], ["Si", 0.8396, 0.8688, 0.2263], ["Si", 0.9402, 0.124, 0.7905], ["O", 0.7528, 0.7825, 0.1699], ["O", 0.3132, 0.5297, 0.6314], ["O", 0.8847, 0.4848, 0.4652], ["O", 0.6671, 0.1588, 0.523], ["O", 0.2464, 0.4746, 0.9556], ["O", 0.7927, 0.2151, 0.1184], ["Si", 0.1206, 0.5252, 0.9328], ["O", 0.133, 0.6547, 0.6239], ["Si", 0.541, 0.1826, 0.4807], ["Si", 0.4306, 0.5355, 0.7005], ["O", 0.1491, 0.8022, 0.0028], ["O", 0.3358, 0.9751, 0.5799], ["O", 0.7105, 0.706, 0.9538], ["O", 0.6322, 0.2512, 0.746], ["O", 0.4038, 0.2049, 0.8205], ["Si", 0.5669, 0.4621, 0.1068], ["Ge", 0.3629, 0.5654, 0.955], ["O", 0.7318, 0.7039, 0.5235], ["Si", 0.7384, 0.2781, 0.0109], ["Si", 0.0576, 0.5149, 0.1753], ["O", 0.0685, 0.826, 0.7618], ["Ge", 0.6647, 0.6993, 0.0921], ["O", 0.6034, 0.0377, 0.7866], ["O", 0.4925, 0.4117, 0.2086], ["O", 0.9438, 0.6662, 0.7659], ["Si", 0.2558, 0.6342, 0.5675], ["O", 0.9656, 0.8373, 0.182], ["O", 0.9788, 0.2472, 0.7506], ["O", 0.0888, 0.0038, 0.5278], ["Si", 0.0788, 0.6882, 0.7434], ["Ge", 0.4893, 0.2665, 0.7181], ["O", 0.3564, 0.8939, 0.0589], ["O", 0.0044, 0.3909, 0.1557], ["Ge", 0.4985, 0.8949, 0.0976], ["O", 0.2332, 0.8564, 0.4132], ["O", 0.2147, 0.111, 0.708], ["O", 0.5103, 0.0748, 0.4049], ["O", 0.5187, 0.6002, 0.6171], ["Si", 0.6874, 0.7516, 0.8278], ["Ge", 0.9265, 0.8099, 0.8128], ["Si", 0.2172, 0.5048, 0.3633], ["Ge", 0.8562, 0.77, 0.4781], ["Ge", 0.4233, 0.3349, 0.3106], ["Ge", 0.2335, 0.1628, 0.3285], ["O", 0.3978, 0.9658, 0.8189], ["O", 0.3201, 0.6753, 0.043], ["O", 0.8293, 0.3344, 0.9229], ["O", 0.4819, 0.5034, 0.0099], ["Ge", 0.3151, 0.0877, 0.8135], ["O", 0.4617, 0.199, 0.5908], ["O", 0.836, 0.2888, 0.53], ["Si", 0.8324, 0.1335, 0.2192], ["O", 0.0663, 0.571, 0.0513], ["O", 0.9111, 0.8659, 0.5746], ["O", 0.0963, 0.4845, 0.4264], ["O", 0.8294, 0.8532, 0.3611], ["O", 0.0011, 0.1004, 0.9077], ["Ge", 0.3508, 0.8531, 0.502], ["O", 0.7855, 0.8387, 0.7853], ["O", 0.1197, 0.219, 0.0563], ["O", 0.7781, 0.1739, 0.3376], ["O", 0.702, 0.4688, 0.5775], ["Si", 0.4848, 0.9636, 0.3353], ["O", 0.3624, 0.9717, 0.2788], ["O", 0.6925, 0.6393, 0.7526], ["Si", 0.1099, 0.1017, 0.9887], ["O", 0.9653, 0.1547, 0.2291], ["O", 0.649, 0.565, 0.1466], ["O", 0.6515, 0.3704, 0.0555], ["O", 0.1838, 0.5206, 0.2313], ["O", 0.1445, 0.2729, 0.2938], ["O", 0.8061, 0.1198, 0.7946]]}, "structure_after_r2scan": {"lattice_angstrom": [[11.968, -0.154, 0.299], [-0.154, 12.004, -0.002], [0.299, -0.002, 11.823]], "sites_fractional": [["O", 0.3336, 0.7391, 0.5913], ["O", 0.5196, 0.2902, 0.3908], ["O", 0.3045, 0.4008, 0.3794], ["O", 0.5465, 0.9533, 0.2111], ["Si", 0.7996, 0.1776, 0.4754], ["Si", 0.9594, 0.9982, 0.582], ["Ge", 0.9239, 0.3661, 0.8254], ["Si", 0.8264, 0.4158, 0.5846], ["O", 0.2592, 0.1626, 0.4641], ["O", 0.2674, 0.6067, 0.4325], ["O", 0.9739, 0.6831, 0.4514], ["Si", 0.536, 0.949, 0.8402], ["O", 0.464, 0.8569, 0.4135], ["O", 0.8772, 0.4362, 0.7085], ["O", 0.243, 0.0712, 0.9216], ["Si", 0.982, 0.554, 0.4108], ["Ge", 0.6697, 0.605, 0.6204], ["O", 0.9738, 0.5591, 0.2732], ["O", 0.5243, 0.7584, 0.0916], ["Ge", 0.2193, 0.067, 0.5702], ["O", 0.1542, 0.0248, 0.293], ["Ge", 0.0307, 0.8727, 0.0497], ["O", 0.552, 0.9712, 0.9746], ["Si", 0.6816, 0.1524, 0.8211], ["O", 0.2113, 0.812, 0.2059], ["O", 0.3458, 0.2101, 0.2492], ["Si", 0.227, 0.9115, 0.2963], ["O", 0.801, 0.0019, 0.2085], ["O", 0.648, 0.1941, 0.9475], ["O", 0.8706, 0.0767, 0.5241], ["O", 0.933, 0.8655, 0.946], ["O", 0.0345, 0.4362, 0.8842], ["O", 0.5791, 0.8244, 0.8118], ["Ge", 0.0612, 0.2519, 0.1692], ["O", 0.4099, 0.5993, 0.8192], ["O", 0.1469, 0.6255, 0.8444], ["O", 0.4769, 0.4093, 0.7235], ["O", 0.9653, 0.0223, 0.717], ["O", 0.0972, 0.9992, 0.0741], ["Si", 0.2578, 0.79, 0.0747], ["Si", 0.8321, 0.872, 0.2301], ["Si", 0.9454, 0.1254, 0.8031], ["O", 0.7399, 0.7868, 0.1817], ["O", 0.3195, 0.5256, 0.6332], ["O", 0.8855, 0.4872, 0.4818], ["O", 0.6668, 0.1613, 0.499], ["O", 0.2431, 0.4736, 0.9541], ["O", 0.7566, 0.2092, 0.1299], ["Si", 0.1204, 0.5259, 0.9351], ["O", 0.1356, 0.6414, 0.6245], ["Si", 0.5395, 0.182, 0.4692], ["Si", 0.4347, 0.5334, 0.7003], ["O", 0.1454, 0.7945, 0.0046], ["O", 0.3257, 0.9708, 0.5774], ["O", 0.7165, 0.7211, 0.9564], ["O", 0.6475, 0.2525, 0.7363], ["O", 0.4206, 0.2021, 0.8189], ["Si", 0.5572, 0.4692, 0.1083], ["Ge", 0.3608, 0.5641, 0.9566], ["O", 0.7395, 0.7025, 0.529], ["Si", 0.723, 0.2794, 0.0201], ["Si", 0.0631, 0.5098, 0.179], ["O", 0.0787, 0.8234, 0.7527], ["Ge", 0.6587, 0.7086, 0.0936], ["O", 0.6171, 0.0421, 0.7786], ["O", 0.4768, 0.423, 0.2126], ["O", 0.9475, 0.6676, 0.7737], ["Si", 0.2613, 0.6256, 0.5689], ["O", 0.9555, 0.842, 0.1761], ["O", 0.9809, 0.2489, 0.7577], ["O", 0.0861, 0.0224, 0.5325], ["Si", 0.083, 0.6852, 0.7444], ["Ge", 0.5047, 0.2695, 0.7135], ["O", 0.3497, 0.8914, 0.0545], ["O", 0.0171, 0.3853, 0.1511], ["Ge", 0.4902, 0.8979, 0.0874], ["O", 0.2203, 0.8489, 0.4179], ["O", 0.2297, 0.1228, 0.7046], ["O", 0.5028, 0.0726, 0.4004], ["O", 0.5245, 0.6027, 0.617], ["Si", 0.694, 0.7572, 0.8276], ["Ge", 0.9348, 0.8144, 0.8074], ["Si", 0.2165, 0.4989, 0.3663], ["Ge", 0.8633, 0.7718, 0.48], ["Ge", 0.4114, 0.3292, 0.3065], ["Ge", 0.224, 0.1535, 0.3229], ["O", 0.41, 0.9663, 0.7996], ["O", 0.3157, 0.6731, 0.0444], ["O", 0.8279, 0.3326, 0.9395], ["O", 0.477, 0.5036, 0.009], ["Ge", 0.3297, 0.0873, 0.8024], ["O", 0.4698, 0.2013, 0.5889], ["O", 0.8343, 0.2883, 0.5437], ["Si", 0.8293, 0.1351, 0.2119], ["O", 0.0698, 0.5722, 0.0574], ["O", 0.9195, 0.8686, 0.5736], ["O", 0.0945, 0.4853, 0.4337], ["O", 0.8315, 0.8533, 0.3657], ["O", 0.0174, 0.1048, 0.9112], ["Ge", 0.3393, 0.8495, 0.4993], ["O", 0.796, 0.8404, 0.7794], ["O", 0.1496, 0.214, 0.0554], ["O", 0.8197, 0.1847, 0.3396], ["O", 0.7013, 0.4659, 0.5939], ["Si", 0.4726, 0.9648, 0.3285], ["O", 0.3486, 0.975, 0.2823], ["O", 0.6934, 0.6409, 0.7593], ["Si", 0.1268, 0.0993, 0.9863], ["O", 0.9562, 0.1523, 0.1649], ["O", 0.6368, 0.5743, 0.1451], ["O", 0.6433, 0.3771, 0.0634], ["O", 0.1868, 0.5153, 0.2339], ["O", 0.1212, 0.2507, 0.3], ["O", 0.8118, 0.1254, 0.8233]]}, "run_times": ["r²SCAN and HSE06 on the channel in our DFT code, 2 runs (3 to 12 atoms): 10 to 58 s each on 16 vCPUs (AMD EPYC).", "melt, quench and vibrations of the glass with PET-MAD, 6 runs (114 atoms): 1,279 to 2,424 s each on 4 vCPUs (AMD EPYC, Intel Xeon).", "r²SCAN relaxation of the glass in our DFT code, 6 runs (114 atoms): 92 to 279 s each on 16 vCPUs (AMD EPYC, Intel Xeon).", "levels of the glass in our DFT code, once with HSE06 and twice with dielectric-dependent PBE0, 6 runs (114 atoms): 265 to 495 s each on 16 vCPUs (AMD EPYC, Intel Xeon).", "melt and quench of the film with PET-MAD, 16 runs (147 atoms): 1,094 to 2,030 s each on 4 vCPUs (AMD EPYC, Intel Xeon).", "relaxation of the sheet on the film with PET-MAD and D3, 16 runs (183 atoms): 310 to 762 s each on 4 vCPUs (AMD EPYC, Intel Xeon).", "r²SCAN+rVV10 relaxation of the stack in our DFT code, 16 runs (183 atoms): 74 to 275 s each on 16 vCPUs (AMD EPYC)."]}